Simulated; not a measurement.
{"property": "binding energies and charge levels of a defect pair", "host": "zinc-blende AlAs", "formula": "AlAs", "space_group": "F-43m", "defect": "Be on a site of Al next to a vacancy of As", "symbol": "Be_Al–v_As", "method": "The defects' values and the gaps are calculated by DFT, and not measured. The main ones are the hybrid HSE06's, with r²SCAN's beside them where those were obtained. The program is the DFT code, a plane-wave PAW code, at 420 eV, with one mean-value k-point in each supercell. In every functional the cell is held at r²SCAN's lattice, and the host's sites and the distances between them are r²SCAN's. At each charge r²SCAN relaxed many starts in the small cell (sites, bonds made or broken, spins and random moves), and the best of those in the main cell. HSE06 then relaxed the best few at the charges that might be stable, with further starts where a carrier might settle on one atom. In the main cell the lowest states' energies add r²SCAN's change from that k-point to a 2×2×2 mesh. Charged cells have Kumagai and Oba's correction (Phys. Rev. B 89, 195205), by our own code, with the static permittivity. Band edges are the perfect crystal's in the same functional, a hybrid's from a coarse mesh plus r²SCAN's change to a fine one, and they aren't shifted to the measured gap. As a check of the size, r²SCAN's lowest structures were relaxed again in the large cell. There is no spin–orbit coupling, dispersion term or vibrational energy. Each run's spin is collinear and fixed. Open shells with no net spin were tried only on dangling bonds in a covalent crystal, or where some moments had turned over by themselves. Holes on separate anions were mostly tried only with parallel spins, so their net spin is undecided.", "known_error": "Against 60 measured levels of pairs, most of them in Si and none a deep one in an oxide, this method's HSE06 missed by 0.09 eV on average and by at most 0.42, so close levels or spins may be in the wrong order, and 14 of the 60 came out metastable or at or beyond a band's edge. Against 18 measured binding energies HSE06 missed by 0.21 eV on average and by at most 0.74, nearly always binding too strongly. Other functionals' values weren't checked against measurements. Levels in wide-gap oxides and nitrides are probably less sure, since they move with the share of exact exchange. The large cell moved about 95% of r²SCAN's levels and bindings by 0.09 eV or less, though it tends to move a layered host's further. Searching 61 defects again, with three times the random moves, found a lower state in HSE06 for 5 of them, by 0.2 to 0.5 eV, and at 7 of 183 stable charges.", "definitions": "The two parts are nearest neighbours of their kinds of site, and an interstitial lies beside its partner or on an atom beside it. A binding energy is the separate parts' energy less the pair's, so it's positive where they attract. At a fixed charge the parts share it in the cheapest way that their counted states allow, which may leave a hole (h⁺) or an electron (e⁻) to the crystal. At a given Fermi level each has its own stable charge, and electrons come and go at that level. A neutral defect is the lowest of its neutral state and its charged ones with their carriers given to the crystal, at the band's edge or self-trapped. Each charge has the lowest sites, shape and spin that were found for it, so a level may join states on unlike sites. Levels are thermodynamic. Stable charges, structures and unlabelled values are HSE06's. A level at or just beyond an edge is of a localised state, and may lie inside the real gap, above all where HSE06's is too narrow. Another functional's values are for the same charges, from its own valence band, and may lie outside its own gap. They're left out where no such state was obtained in it, or its lowest isn't counted. A state isn't counted if a carrier has over 30% of its weight spread on the far half of the atoms, so shallow, hydrogen-like levels are missing, and such a donor or acceptor shows as charged across the gap. Nor is one in which the host breaks down at an extreme charge, by joining its anions with more holes than the parts bring or by further atoms leaving their sites, though most that have a milder charge's shape do count, as do most pairs with v_O at +2. Such states weren't searched in full. A state's energy is its cell's less the perfect cell's, with its electrons exchanged at the valence band's top and no reservoir for its atoms. Its nearest atoms are in Å from its middle. An atom's moment is the spin in its share of the cell, which can be a neighbour's dangling bond's. A small v is a vacancy.", "notes_with_values_in_HSE06_unless_they_name_another_method": ["Some of these results are doubtful; see the notes after them."], "band_gap_eV": {"HSE06": 2.09, "r2SCAN": 1.82}, "binding_energies": {"at_fixed_charge": [{"reaction": "Be_Al(-1) + v_As(+3) → Be_Al–v_As(+2)", "binding_eV": {"HSE06": 1.56, "r2SCAN": 1.58, "r2SCAN_in_the_large_cell": 1.56}}, {"reaction": "Be_Al(-1) + v_As(+1) → Be_Al–v_As(0)", "binding_eV": {"HSE06": 0.9, "r2SCAN": 0.91, "r2SCAN_in_the_large_cell": 0.92}}, {"reaction": "Be_Al(-1) + v_As(0) → Be_Al–v_As(-1)", "binding_eV": {"HSE06": 0.54, "r2SCAN": 0.55, "r2SCAN_in_the_large_cell": 0.56}}, {"reaction": "Be_Al(-1) + v_As(-1) → Be_Al–v_As(-2)", "binding_eV": {"HSE06": -0.2, "r2SCAN": -0.14, "r2SCAN_in_the_large_cell": -0.14}}], "by_fermi_level_in_HSE06": [{"fermi_level": "the valence band's top", "reaction": "Be_Al(-1) + v_As(+3) → Be_Al–v_As(+2)", "binding_eV": {"HSE06": 1.56}}, {"fermi_level": "mid-gap", "reaction": "Be_Al(-1) + v_As(+1) → Be_Al–v_As(0)", "binding_eV": {"HSE06": 0.9}}, {"fermi_level": "the conduction band's bottom", "reaction": "Be_Al(-1) + v_As(-1) → Be_Al–v_As(-2)", "binding_eV": {"HSE06": -0.2}}], "between_neutral_defects_in_HSE06": {"binding_eV": {"HSE06": 2.27}, "with_their_carriers_in_the_crystal": ["Be_Al(-1)"]}, "further_apart_in_r2SCAN": {"charge": 2, "about": "Some pairings beyond nearest neighbours, on the nearest pair's kinds of site, each relaxed once at its spin, with no search. A negative energy means that it's bound more strongly.", "pairings": [{"sites_apart_Å": 4.71, "energy_above_the_nearest_pair_eV": {"r2SCAN": 0.65}}]}}, "stable_charges_in_HSE06": [2, 0, -1, -2], "charge_transition_levels": [{"transition": "(+2/0)", "above_valence_band_eV": {"HSE06": 0.66, "r2SCAN": 0.41, "r2SCAN_in_the_large_cell": 0.4}, "below_conduction_band_in_HSE06_eV": 1.43}, {"transition": "(0/-1)", "above_valence_band_eV": {"HSE06": 1.73, "r2SCAN": 1.5, "r2SCAN_in_the_large_cell": 1.49}, "below_conduction_band_in_HSE06_eV": 0.36}, {"transition": "(-1/-2)", "above_valence_band_eV": {"HSE06": 1.96, "r2SCAN": 1.8, "r2SCAN_in_the_large_cell": 1.79}, "below_conduction_band_in_HSE06_eV": 0.13}], "levels_of_metastable_charges_between": [{"transition": "(+2/+1)", "above_valence_band_eV": {"HSE06": 0.84, "r2SCAN": 0.5}, "below_conduction_band_in_HSE06_eV": 1.25}, {"transition": "(+1/0)", "above_valence_band_eV": {"HSE06": 0.49, "r2SCAN": 0.31}, "below_conduction_band_in_HSE06_eV": 1.6}], "parts_alone": {"Be_Al": {"stable_charges_in_HSE06": [-1], "charge_transition_levels": []}, "v_As": {"stable_charges_in_HSE06": [3, 1, -1], "charge_transition_levels": [{"transition": "(+3/+1)", "above_valence_band_eV": {"HSE06": 0.33, "r2SCAN": 0.07, "r2SCAN_in_the_large_cell": 0.08}, "below_conduction_band_in_HSE06_eV": 1.76}, {"transition": "(+1/-1)", "above_valence_band_eV": {"HSE06": 1.29, "r2SCAN": 1.13, "r2SCAN_in_the_large_cell": 1.11}, "below_conduction_band_in_HSE06_eV": 0.8}], "levels_of_metastable_charges_between": [{"transition": "(+3/+2)", "above_valence_band_eV": {"HSE06": 0.46, "r2SCAN": 0.13, "r2SCAN_in_the_large_cell": 0.14}, "below_conduction_band_in_HSE06_eV": 1.63}, {"transition": "(+2/+1)", "above_valence_band_eV": {"HSE06": 0.2, "r2SCAN": 0.01, "r2SCAN_in_the_large_cell": 0.01}, "below_conduction_band_in_HSE06_eV": 1.89}, {"transition": "(+1/0)", "above_valence_band_eV": {"HSE06": 1.38, "r2SCAN": 1.14, "r2SCAN_in_the_large_cell": 1.13}, "below_conduction_band_in_HSE06_eV": 0.72}, {"transition": "(0/-1)", "above_valence_band_eV": {"HSE06": 1.21, "r2SCAN": 1.11, "r2SCAN_in_the_large_cell": 1.09}, "below_conduction_band_in_HSE06_eV": 0.88}]}}, "states": [{"method": "HSE06, with r²SCAN's change to the finer mesh in its energy", "charge": 2, "stable_for_fermi_levels_eV": [0.0, 0.66], "net_spin_μB": 0, "structure": "One Be lies 0.60 Å from a 4-fold site of Al, with 3 As at 2.21 Å. A 4-fold site of As is empty, 3.05 Å from the Be.", "energy_eV": {"HSE06": 5305.163}, "of_which_Kumagai_Oba_correction_eV": 0.272, "nearest_atoms": ["Be 0.88 -0.88 0.88", "As 1.89 -1.89 -0.80", "As 1.89 0.80 1.89", "As -0.80 -1.89 1.89", "Al 0.89 2.64 -2.64", "Al -2.64 -0.89 -2.64", "Al -2.64 2.64 0.89"]}, {"method": "HSE06, with r²SCAN's change to the finer mesh in its energy", "charge": 1, "stable_for_fermi_levels_eV": null, "net_spin_μB": 1, "structure": "One Be lies 0.55 Å from a 4-fold site of Al, with 3 As at 2.21 Å. A 4-fold site of As is empty, 3.01 Å from the Be. Its largest moments, in μB, are 0.24 on Al, 0.23 on Al and 0.23 on Al.", "energy_eV": {"HSE06": 5306.003}, "of_which_Kumagai_Oba_correction_eV": 0.026}, {"method": "HSE06, with r²SCAN's change to the finer mesh in its energy", "charge": 0, "stable_for_fermi_levels_eV": [0.66, 1.73], "net_spin_μB": 0, "structure": "One Be lies 0.56 Å from a 4-fold site of Al, with 3 As at 2.21 Å. A 4-fold site of As is empty, 3.02 Å from the Be.", "energy_eV": {"HSE06": 5306.493}, "of_which_Kumagai_Oba_correction_eV": 0, "nearest_atoms": ["Be 0.87 -0.87 0.87", "Al -2.19 2.19 0.31", "Al -2.19 -0.31 -2.19", "As -0.78 -1.91 1.91", "As 1.91 -1.91 -0.78", "As 1.91 0.78 1.91", "Al 0.31 2.19 -2.19"]}, {"method": "HSE06, with r²SCAN's change to the finer mesh in its energy", "charge": -1, "stable_for_fermi_levels_eV": [1.73, 1.96], "net_spin_μB": 1, "structure": "One Be lies 0.54 Å from a 4-fold site of Al, with 3 As at 2.21 Å. A 4-fold site of As is empty, 3.00 Å from the Be. Its largest moments, in μB, are 0.26 on Al, 0.22 on Al and 0.11 on Al.", "energy_eV": {"HSE06": 5308.222}, "of_which_Kumagai_Oba_correction_eV": 0.19, "nearest_atoms": ["Be 0.87 0.86 -0.87", "Al -1.99 -0.02 1.97", "Al -2.31 -2.01 -0.30", "Al 0.31 -2.03 2.31", "As 1.92 -0.77 -1.92", "As 1.91 1.90 0.78", "As -0.78 1.90 -1.91"]}, {"method": "HSE06, with r²SCAN's change to the finer mesh in its energy", "charge": -2, "stable_for_fermi_levels_eV": [1.96, 2.09], "net_spin_μB": 0, "structure": "One Al lies between the sites, with 3 As at 2.56 to 2.82 Å and 2 Al at 2.74 Å. One Be lies 0.54 Å from a 4-fold site of Al, with 3 As at 2.21 to 2.22 Å. A 4-fold site of Al is empty, 1.04 Å from the Al and 4.47 Å from the Be. A 4-fold site of As is empty, 1.51 Å from the Al and 3.00 Å from the Be. The two empty sites are 2.46 Å apart. Those two atoms are 4.01 Å apart.", "energy_eV": {"HSE06": 5310.179}, "of_which_Kumagai_Oba_correction_eV": 0.599, "nearest_atoms": ["Al -0.82 -0.35 0.82", "Be 1.90 0.80 -1.90", "Al -1.34 -1.98 -1.32", "Al 1.32 -1.99 1.34", "As 2.95 -0.84 -2.95", "As -2.49 1.71 -0.11", "As 0.12 1.71 2.49", "As 2.94 1.83 -0.24", "As 0.24 1.83 -2.95", "As -2.57 -1.00 2.57"], "next_state_found": {"method": "HSE06", "higher_by_eV": {"HSE06": 0.31}, "net_spin_μB": 0, "structure": "One Be lies 0.51 Å from a 4-fold site of Al, with 3 As at 2.21 to 2.23 Å. A 4-fold site of As is empty, 2.97 Å from the Be. Of the host's other atoms, these have drawn together: Al–Al from 4.01 to 2.66 Å."}}], "search": {"charges_tried": [-4, -3, -2, -1, 0, 1, 2, 3, 4], "r2SCAN_relaxations_in_the_small_cell": 398, "r2SCAN_relaxations_in_the_main_cell": 73, "HSE06_relaxations": 15}, "host_crystal": {"lattice": "relaxed in r²SCAN", "primitive_cell_Å": ["2.8390 -2.8390 0.0000", "-2.8390 0.0000 -2.8389", "2.8390 2.8390 0.0000"], "atoms_Å": ["Al 0.0000 0.0000 0.0000", "As 1.4195 -1.4195 -1.4195"], "static_permittivity_in_r2SCAN_xx_yy_zz": [10.2, 10.2, 10.2], "supercells": {"small": {"atoms": 64, "nearest_image_Å": 11.4}, "main": {"atoms": 216, "nearest_image_Å": 17.0, "matrix": [[-3, -6, -3], [-3, 0, 3], [-3, 0, -3]], "k_point": [0.23, -0.23, -0.25]}, "large": {"atoms": 512, "nearest_image_Å": 22.7}}}, "notes_on_the_results": {"notes_with_values_in_HSE06_unless_they_name_another_method": ["Be_Al–v_As(-2) has more of the host's atoms off their sites than at +2, so its further carriers may be held by the rearranged host as much as by the defect."]}, "run_times": ["search of many r²SCAN relaxations, four at a time, in the small cell, 14 runs (63 to 64 atoms): 402 to 2,687 s each on 16 vCPUs (AMD EPYC).", "r²SCAN relaxation, in the main cell, 75 runs: 5 to 18 s each on one H100.", "HSE06 band edges, in the primitive cell (2 atoms): 7 s on 32 vCPUs (AMD EPYC).", "r²SCAN band edges, in the primitive cell, 2 runs (2 atoms): 5 to 24 s each on 32 vCPUs (AMD EPYC).", "HSE06 relaxation, in the main cell, 16 runs: 11 to 82 s each on one H100.", "r²SCAN single point, in the main cell on 2×2×2 k-points, 19 runs: 8 to 15 s each on one H100.", "r²SCAN single point, in the main cell, 8 runs: 4 to 7 s each on one H100.", "r²SCAN relaxation, in the large cell, 5 runs: 11 to 29 s each on one H100."]}